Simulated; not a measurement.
{"molecule": "SiMe(OMe)3", "what": "How trimethoxy(methyl)silane ionises, takes up an electron and breaks into ions, in the gas", "formula": "C4H12O3Si", "ligands": {"Me": "methyl", "OMe": "methoxo"}, "about": "Each species is calculated as one molecule in vacuum, in its lowest form found. Molecules are chosen to fill series, and some have never been made.", "series": ["The ions of MMe(OMe)3, in the gas", "The ions of Si(OMe)3X, in the gas", "The ions of SiMeX3, in the gas", "The ions of SiMe₄₋ₙ(OMe)ₙ, in the gas", "The ions of SiMe(OMe)ₙ, in the gas", "Ions by the loss of Me from MMe(OMe)3, in the gas", "Ions by the loss of X from Si(OMe)3X, in the gas", "Ions by the loss of Me from SiMeX3, in the gas", "Ions by the loss of Me from SiMe₄₋ₙ(OMe)ₙ, in the gas", "Ions by the loss of Me from SiMe(OMe)ₙ, in the gas", "Ions by the loss of OMe from MMe(OMe)3, in the gas", "Ions by the loss of OMe from Si(OMe)3X, in the gas", "Ions by the loss of X from SiMeX3, in the gas", "Ions by the loss of OMe from SiMe₄₋ₙ(OMe)ₙ, in the gas", "Ions by the loss of OMe from SiMe(OMe)ₙ, in the gas"], "method": {"program": "PySCF 2.15.1, with density fitting. Our own code converges most of its orbitals, by direct minimisation, moves the atoms, and does some of its sums in a faster order.", "structures": "Relaxed in ωB97X-D3(BJ) and def2-TZVP (def2-SVP on C and H past 12 atoms), with core potentials beyond Kr, and with diffuse s and p functions for an anion. Differences of its forces gave the harmonic vibrations. Hirshfeld's charges and spins rest on spherical, spin-restricted Hartree–Fock atoms in their ground configurations, with fractional fillings.", "search": "A neutral's shapes, conformers and spins were searched with the learned potential OrbMol-v2, and then with DFT. Each ion was relaxed in its likely spins, first in def2-SVP, from the neutral's structure, from forms that the potential proposed and, with up to 8 atoms, from stretched and bent ones. It's the lowest form that any start reached, even if its bonds changed. Other isomers weren't searched for, and may lie lower.", "energies": "Differences of single points on those structures, with all electrons and scalar relativity (X2C), in x2c-TZVPPall with diffuse s, p and d functions (on H, x2c-TZVPall with a diffuse s). Each electronic state is the lowest found in ωB97X-D3(BJ), and the other methods start from it. Open shells are unrestricted, and so is a singlet where that was found to lower it. The main method is ωB97M-V, whose VV10 term is added after convergence, and B2GP-PLYP is a double hybrid. Each species has the spin that is lowest in ωB97M-V, unless all three other functionals put another lower. PBE0, and r²SCAN more so, tend to spread a hole or an extra electron too widely, which makes such ions too stable. An anion counts only if it holds its electron, in ωB97M-V and at its own structure, since the energy of one that doesn't depends on the basis.", "CCSD(T)": "On BHandHLYP's determinant of the same state, in x2c-QZVPPall with diffuse s to f functions (on H, x2c-TZVPPall with diffuse s and p). The empty orbitals are cut to the natural ones with fillings over about 10⁻⁴, and MP2 adds the rest. The valence is correlated, with the outer core of groups 1 to 12 and the filled d shell of groups 13 and 14. It isn't extrapolated to a complete basis.", "shared_terms": "Every method's value includes the same spin–orbit shift, from two-component X2C with Boettger's screening, in a split-valence basis, with 30% exact and 70% non-collinear Slater exchange, whose spin part is scaled where a transition metal's spin would otherwise change. In tests that scaling itself lowered a state by up to 0.14 eV (2% of an ionisation energy), and which states had it isn't recorded. The shift can also miss much of a degenerate level's lowering, which matters most in small radicals of heavy metals. Adiabatic values and thresholds are for 0 K, with the same unscaled zero-point energies. Vertical ones have none. An affinity is positive where the anion lies below the neutral.", "neutrals_whose_search_was_refined_in_PBE0-D3(BJ)_in_dft": ["SiMe(OMe)3", "Si(OMe)3", "CH3", "SiMe(OMe)2", "OCH3"]}, "checks_against_measurements": ["On 58 measured vertical ionisation energies of main-group molecules (all closed-shell, and mostly halides, hydrides and organics), ωB97M-V is off by a mean of 0.14 eV (1.3%), which passes the limit of 3% that was set beforehand, as do its trends. It had no case like this one, so this counts as unchecked.", "On 34 measured adiabatic ionisation energies of main-group molecules (mostly small hydrides, halides and alkyls, and none of Ga, In, Sn or Zn), ωB97M-V is off by a mean of 0.16 eV (1.6%), which passes the limit of 3% that was set beforehand, as do its trends. It had no case like this one, so this counts as unchecked.", "On 16 measured thresholds of dissociative ionisation (of halomethanes, three hydrides and three carbonyls), ωB97M-V is off by a mean of 0.25 eV (2.1%), which passes the limit of 3% that was set beforehand, as do its trends. It had no case like this one, so this counts as unchecked.", "Vertical affinities and the other thresholds have no check of their own."], "check_of_the_search": "120 of these molecules, of up to 25 atoms, were drawn at random and calculated again from other starts, with twice the search. Of 63 main-group ones, 59 kept their ionisation energies and adiabatic affinity within 0.05 eV (about 0.5% of an ionisation energy), and in 1 a value changed by over 0.2 eV or only one search found the ion. Of 57 with a transition metal, 54 kept their ionisation energies and adiabatic affinity within 0.05 eV (about 0.5% of an ionisation energy), and in none a value changed by over 0.2 eV or only one search found the ion.", "check_in_a_second_code": "Psi4 1.11 repeated ωB97M-V's single points for 56 small molecules drawn at random, from its own first guess and with no search for the electronic state. Of 99 adiabatic ionisation energies and affinities, 88 agree within 0.02 eV (about 0.2% of an ionisation energy, or 1% of an affinity), and 9 differ by over 0.1 eV. In 8 of those Psi4's total energies are the higher, as they would be if it stopped in a higher state. The median difference is 0.3 meV. ", "ionisation": {"vertical_ionisation_energy": {"eV": {"ωB97M-V": 10.29, "PBE0-D3(BJ)": 9.81, "r²SCAN-D4": 9.39, "B2GP-PLYP-D3(BJ)": 10.24, "CCSD(T)": 10.54}, "agreement": "They agree on its sign, and span 1.15 eV (11% of ωB97M-V's).", "of_which_eV": {"spin–orbit": 0.0}}, "adiabatic_ionisation_energy": {"eV": {"ωB97M-V": 9.5, "PBE0-D3(BJ)": 9.19, "r²SCAN-D4": 8.94, "B2GP-PLYP-D3(BJ)": 9.5, "CCSD(T)": 9.71}, "agreement": "They agree on its sign, and span 0.77 eV (8% of ωB97M-V's).", "of_which_eV": {"zero-point": -0.06, "spin–orbit": 0.0}}, "the_ion's_relaxation_from_the_neutral's_structure_in_ωB97M-V_eV": -0.72, "the_orbital_that_is_emptied_in_ωB97M-V": {"percent_on": {"O 2p": 60, "C 2p": 23, "H 1s": 12}, "rms_radius_Å": 2.1, "without_that_electron_it_is_a": "doublet"}}, "attachment": {"notes": ["At the neutral's structure, SiMe(OMe)3⁻ isn't bound in these calculations, so no vertical affinity is given.", "No form of SiMe(OMe)3⁻ was found that holds its electron and lies less than 1 eV above SiMe(OMe)3, in ωB97X-D3(BJ) and without zero-point energy."]}, "breaking": {"a_threshold_is": "The least energy that an electron has to bring, for two parts at rest in their lowest forms. An ion can appear later than that, since no barrier or rate of breaking is calculated, and attachment happens only at the molecule's resonances, which aren't calculated either. A negative threshold means that the step gives out energy. To break a bond into neutrals or an ion pair, an electron usually has to excite the molecule first, which can take several eV more than the energy given. Only the breaks that are listed were calculated, and another, such as one within a ligand or the loss of H2 or HX, may need less.", "breaks": [{"parts": [{"species": "Si(OMe)3", "name": "trimethoxosilicon", "spins": {"Si(OMe)3": "doublet", "Si(OMe)3⁺": "singlet", "Si(OMe)3⁻": "singlet"}, "in_ωB97M-V_eV": {"adiabatic ionisation energy": 5.95, "adiabatic electron affinity": 1.53}}, {"species": "CH3", "name": "methyl radical", "spins": {"CH3": "doublet", "CH3⁺": "singlet", "CH3⁻": "singlet"}, "in_ωB97M-V_eV": {"adiabatic ionisation energy": 9.74, "adiabatic electron affinity": 0.05}}], "thresholds": [{"bond dissociation energy at 0 K": "SiMe(OMe)3 → Si(OMe)3 + CH3", "eV": {"ωB97M-V": 4.23, "PBE0-D3(BJ)": 3.99, "r²SCAN-D4": 3.8, "B2GP-PLYP-D3(BJ)": 4.05, "CCSD(T)": 4.16}, "agreement": "They agree on its sign, and span 0.43 eV (10% of ωB97M-V's).", "of_which_eV": {"zero-point": -0.22, "spin–orbit": 0.0}}, {"dissociative ionisation": "e⁻ + SiMe(OMe)3 → Si(OMe)3⁺ + CH3 + 2 e⁻", "eV": {"ωB97M-V": 10.19, "PBE0-D3(BJ)": 10.16, "r²SCAN-D4": 10.02, "B2GP-PLYP-D3(BJ)": 10.03, "CCSD(T)": 10.18}, "agreement": "They agree on its sign, and span 0.17 eV (2% of ωB97M-V's).", "of_which_eV": {"zero-point": -0.16, "spin–orbit": 0.0}, "dissociation_energy_of_SiMe(OMe)3⁺_into_these_in_ωB97M-V_eV": 0.68}, {"dissociative ionisation": "e⁻ + SiMe(OMe)3 → Si(OMe)3 + CH3⁺ + 2 e⁻", "eV": {"ωB97M-V": 13.97, "PBE0-D3(BJ)": 13.99, "r²SCAN-D4": 13.95, "B2GP-PLYP-D3(BJ)": 13.83, "CCSD(T)": 13.96}, "agreement": "They agree on its sign, and span 0.16 eV (1% of ωB97M-V's).", "of_which_eV": {"zero-point": -0.18, "spin–orbit": 0.0}, "dissociation_energy_of_SiMe(OMe)3⁺_into_these_in_ωB97M-V_eV": 4.47}, {"dissociative attachment": "e⁻ + SiMe(OMe)3 → Si(OMe)3⁻ + CH3", "eV": {"ωB97M-V": 2.7, "PBE0-D3(BJ)": 2.69, "r²SCAN-D4": 2.58, "B2GP-PLYP-D3(BJ)": 2.76, "CCSD(T)": 2.72}, "agreement": "They agree on its sign, and span 0.18 eV (7% of ωB97M-V's).", "of_which_eV": {"zero-point": -0.29, "spin–orbit": 0.0}}, {"dissociative attachment": "e⁻ + SiMe(OMe)3 → Si(OMe)3 + CH3⁻", "eV": {"ωB97M-V": 4.18, "PBE0-D3(BJ)": 4.07, "r²SCAN-D4": 3.93, "B2GP-PLYP-D3(BJ)": 4.1, "CCSD(T)": 4.1}, "agreement": "They agree on its sign, and span 0.25 eV (6% of ωB97M-V's).", "of_which_eV": {"zero-point": -0.25, "spin–orbit": 0.0}}, {"ion pair": "e⁻ + SiMe(OMe)3 → Si(OMe)3⁺ + CH3⁻ + e⁻", "eV": {"ωB97M-V": 10.13, "PBE0-D3(BJ)": 10.24, "r²SCAN-D4": 10.15, "B2GP-PLYP-D3(BJ)": 10.08, "CCSD(T)": 10.13}, "agreement": "They agree on its sign, and span 0.16 eV (2% of ωB97M-V's).", "of_which_eV": {"zero-point": -0.19, "spin–orbit": 0.0}}]}, {"parts": [{"species": "SiMe(OMe)2", "name": "dimethoxo(methyl)silicon", "spins": {"SiMe(OMe)2": "doublet", "SiMe(OMe)2⁺": "singlet", "SiMe(OMe)2⁻": "singlet"}, "in_ωB97M-V_eV": {"adiabatic ionisation energy": 5.8, "adiabatic electron affinity": 1.24}}, {"species": "OCH3", "name": "methoxy radical", "spins": {"OCH3": "doublet", "OCH3⁺": "singlet", "OCH3⁻": "singlet"}, "in_ωB97M-V_eV": {"adiabatic ionisation energy, to OCH3⁺ (rearranged)": 7.17, "adiabatic electron affinity": 1.46}, "notes": ["OCH3⁺ has 1 stretched or broken C–H bond (1.89 Å) and 1 new O–H contact at a bonding distance (0.98 Å).", "In the search's def2-SVP, the lowest form with the neutral's bonds is a triplet 3.5 eV higher, which may not be a minimum."]}], "thresholds": [{"bond dissociation energy at 0 K": "SiMe(OMe)3 → SiMe(OMe)2 + OCH3", "eV": {"ωB97M-V": 5.28, "PBE0-D3(BJ)": 4.93, "r²SCAN-D4": 4.9, "B2GP-PLYP-D3(BJ)": 5.24, "CCSD(T)": 5.34}, "agreement": "They agree on its sign, and span 0.44 eV (8% of ωB97M-V's).", "of_which_eV": {"zero-point": -0.2, "spin–orbit": 0.0}}, {"dissociative ionisation": "e⁻ + SiMe(OMe)3 → SiMe(OMe)2⁺ + OCH3 + 2 e⁻", "eV": {"ωB97M-V": 11.08, "PBE0-D3(BJ)": 10.94, "r²SCAN-D4": 10.95, "B2GP-PLYP-D3(BJ)": 11.09, "CCSD(T)": 11.26}, "agreement": "They agree on its sign, and span 0.32 eV (3% of ωB97M-V's).", "of_which_eV": {"zero-point": -0.16, "spin–orbit": 0.0}, "dissociation_energy_of_SiMe(OMe)3⁺_into_these_in_ωB97M-V_eV": 1.57}, {"dissociative ionisation": "e⁻ + SiMe(OMe)3 → SiMe(OMe)2 + OCH3⁺ (rearranged) + 2 e⁻", "eV": {"ωB97M-V": 12.45, "PBE0-D3(BJ)": 12.3, "r²SCAN-D4": 12.34, "B2GP-PLYP-D3(BJ)": 12.41, "CCSD(T)": 12.49}, "agreement": "They agree on its sign, and span 0.19 eV (2% of ωB97M-V's).", "of_which_eV": {"zero-point": -0.09, "spin–orbit": 0.0}, "dissociation_energy_of_SiMe(OMe)3⁺_into_these_in_ωB97M-V_eV": 2.95}, {"dissociative attachment": "e⁻ + SiMe(OMe)3 → SiMe(OMe)2⁻ + OCH3", "eV": {"ωB97M-V": 4.04, "PBE0-D3(BJ)": 3.93, "r²SCAN-D4": 3.95, "B2GP-PLYP-D3(BJ)": 4.21, "CCSD(T)": 4.17}, "agreement": "They agree on its sign, and span 0.28 eV (7% of ωB97M-V's).", "of_which_eV": {"zero-point": -0.26, "spin–orbit": 0.0}}, {"dissociative attachment": "e⁻ + SiMe(OMe)3 → SiMe(OMe)2 + OCH3⁻", "eV": {"ωB97M-V": 3.82, "PBE0-D3(BJ)": 3.56, "r²SCAN-D4": 3.51, "B2GP-PLYP-D3(BJ)": 3.74, "CCSD(T)": 3.8}, "agreement": "They agree on its sign, and span 0.31 eV (8% of ωB97M-V's).", "of_which_eV": {"zero-point": -0.23, "spin–orbit": 0.0}}, {"ion pair": "e⁻ + SiMe(OMe)3 → SiMe(OMe)2⁺ + OCH3⁻ + e⁻", "eV": {"ωB97M-V": 9.62, "PBE0-D3(BJ)": 9.57, "r²SCAN-D4": 9.57, "B2GP-PLYP-D3(BJ)": 9.59, "CCSD(T)": 9.72}, "agreement": "They agree on its sign, and span 0.15 eV (2% of ωB97M-V's).", "of_which_eV": {"zero-point": -0.19, "spin–orbit": 0.0}}]}], "notes": ["In ωB97M-V the lowest dissociative ionisation here is e⁻ + SiMe(OMe)3 → Si(OMe)3⁺ + CH3 + 2 e⁻, at 10.19 eV. It's the lowest in the other methods too.", "In ωB97M-V the lowest dissociative attachment here is e⁻ + SiMe(OMe)3 → Si(OMe)3⁻ + CH3, at 2.70 eV. It's the lowest in the other methods too."]}, "structures": [{"species": "SiMe(OMe)3", "spin": "singlet", "in_ωB97X-D3(BJ)": {"parts": [{"part": "Si", "count": 1, "Hirshfeld_charge_e": 0.51}, {"part": "Me", "count": 1, "distances_Å": {"Si–C": 1.85}, "Hirshfeld_charge_e": -0.07}, {"part": "OMe", "count": 2, "distances_Å": {"Si–O": 1.635}, "Hirshfeld_charge_e": -0.15}, {"part": "OMe", "count": 1, "distances_Å": {"Si–O": 1.646}, "Hirshfeld_charge_e": -0.15}], "angles_degrees": {"C–Si–O": [107, 112, 113], "O–Si–O": [105, 108, 111]}, "zero_point_energy_eV": 4.527, "atoms_Å": "Si 0.000 0.000 0.000; C 1.084 1.034 -1.086; H 1.227 0.544 -2.061; H 2.073 1.183 -0.625; H 0.639 2.024 -1.267; C 1.671 -1.709 1.230; O 0.619 -1.482 0.310; H 1.866 -2.791 1.274; H 2.601 -1.203 0.912; H 1.405 -1.351 2.238; C -2.463 -0.999 -0.253; O -1.421 -0.195 -0.783; H -2.759 -0.660 0.755; H -3.335 -0.922 -0.920; H -2.154 -2.056 -0.189; C -0.776 1.993 1.615; O -0.220 0.698 1.475; H -1.751 2.073 1.104; H -0.104 2.768 1.206; H -0.925 2.196 2.687"}}, {"species": "SiMe(OMe)3⁺", "spin": "doublet", "⟨S²⟩_in_ωB97M-V": 0.76, "starts_relaxed": {"by the learned potential": 32, "by DFT": 3}, "in_ωB97X-D3(BJ)": {"parts": [{"part": "Si", "count": 1, "Hirshfeld_charge_e": 0.59, "Hirshfeld_spin": 0.01}, {"part": "Me", "count": 1, "distances_Å": {"Si–C": 1.817}, "Hirshfeld_charge_e": 0.06, "Hirshfeld_spin": 0.0}, {"part": "OMe", "count": 2, "distances_Å": {"Si–O": 1.685}, "Hirshfeld_charge_e": 0.19, "Hirshfeld_spin": 0.5}, {"part": "OMe", "count": 1, "distances_Å": {"Si–O": 1.595}, "Hirshfeld_charge_e": -0.03, "Hirshfeld_spin": 0.01}], "angles_degrees": {"C–Si–O": [112, 121], "O–Si–O": [88, 110]}, "zero_point_energy_eV": 4.462, "atoms_Å": "Si 0.000 0.000 0.000; C 1.484 0.962 -0.417; H 1.441 1.311 -1.461; H 1.576 1.842 0.239; H 2.383 0.339 -0.295; C -1.115 -2.364 -0.913; O -0.004 -1.503 -0.761; H -2.068 -1.819 -0.871; H -0.985 -2.885 -1.876; H -1.064 -3.140 -0.125; C -1.866 1.979 -0.477; O -1.450 0.659 -0.089; H -1.001 2.605 -0.743; H -2.406 2.436 0.363; H -2.538 1.893 -1.342; C -0.868 -1.399 2.224; O 0.170 -0.820 1.459; H -0.910 -2.482 1.993; H -1.837 -0.918 2.034; H -0.571 -1.313 3.283"}}], "run_times": ["ωB97X-D3(BJ) relaxations of a neutral species, with its vibrations, and its single points in four functionals and with spin–orbit coupling, and its ions at that structure, its Hartree–Fock orbitals and its dipole in small fields, in PySCF, 3 runs (15 to 20 atoms): 521 to 854 s each on 8 vCPUs (Intel Xeon).", "CCSD(T) in a quadruple-zeta basis, in PySCF, 3 runs (20 atoms): 493 to 7,466 s each on 32 vCPUs (AMD EPYC).", "search over the ions' shapes, conformers and spins, with the learned potential OrbMol-v2, 5 runs (4 to 20 atoms): 24 to 128 s each on 4 vCPUs (AMD EPYC).", "ωB97X-D3(BJ) relaxations of a cation, with its vibrations, and its single points in four functionals and with spin–orbit coupling, in PySCF, 3 runs (15 to 20 atoms): 352 to 1,761 s each on 8 vCPUs (AMD EPYC).", "ωB97X-D3(BJ) relaxations of an anion, in PySCF (20 atoms): 655 s on 8 vCPUs (AMD EPYC).", "CCSD(T) in a quadruple-zeta basis, in PySCF, 12 runs (15 to 16 atoms): 186 to 4,320 s each on 16 vCPUs (AMD EPYC, Intel Xeon).", "ωB97X-D3(BJ) relaxations of an anion, with its vibrations, and its single points in four functionals and with spin–orbit coupling, in PySCF, 2 runs (15 to 16 atoms): 473 to 639 s each on 8 vCPUs (AMD EPYC).", "ωB97X-D3(BJ) relaxations of a neutral species, with its vibrations, and its single points in four functionals and with spin–orbit coupling, and its ions at that structure, its Hartree–Fock orbitals and its dipole in small fields, in PySCF, 2 runs (4 to 5 atoms): 35 to 64 s each on 4 vCPUs (AMD EPYC).", "CCSD(T) in a quadruple-zeta basis, in PySCF, 6 runs (4 to 5 atoms): 9 to 30 s each on 4 vCPUs (AMD EPYC).", "ωB97X-D3(BJ) relaxations of a cation, with its vibrations, and its single points in four functionals and with spin–orbit coupling, in PySCF, 2 runs (4 to 5 atoms): 17 to 71 s each on 4 vCPUs (AMD EPYC).", "ωB97X-D3(BJ) relaxations of an anion, with its vibrations, and its single points in four functionals and with spin–orbit coupling, in PySCF, 2 runs (4 to 5 atoms): 29 to 70 s each on 4 vCPUs (AMD EPYC)."]}